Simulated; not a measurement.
{"formula": "LaPt2SbAs", "space_group": "P4/nmm", "property": "plasma frequency and Fermi velocity", "method": {"name": "r²SCAN", "program": "The DFT code and BoltzTraP2 26.3.1", "known_error": "In our tests on 28 metals, its plasma frequencies missed the measured ones by 13% in the median and were mostly too high, most of all in the magnets Fe and FeSn, at 1.7 and 2.6 times the measured."}, "notes": ["BoltzTraP2 interpolated the bands from 252 irreducible k-points. The sums over the Fermi surface are at 300 K, without spin–orbit coupling. The plasma frequency is Drude's, unscreened. All electrons are taken to have one mean free path λ, which isn't calculated. Correlations that make electrons heavier are left out."], "structure": {"origin_choice": 2, "cell": {"a": 4.619, "c": 10.025}, "sites": [["La", "2c", 0.25, 0.25, 0.2588], ["Pt", "2a", 0.75, 0.25, 0], ["Pt", "2c", 0.25, 0.25, 0.6038], ["Sb", "2c", 0.25, 0.25, 0.866], ["As", "2b", 0.75, 0.25, 0.5]], "relaxed_in": "r²SCAN", "starting_structure": "a calculated one from the Open Quantum Materials Database"}, "values": {"plasma_frequency_eV": 3.78, "rms_fermi_velocity_1e5_m_per_s": 6.55, "resistivity_times_mean_free_path_1e-16_ohm_m2": 23.4, "lowest_plasma_frequency_eV": 2.29, "highest_plasma_frequency_eV": 4.34, "resistivity_times_mean_free_path_along_best_axis_1e-16_ohm_m2": 18.1, "resistivity_times_mean_free_path_along_worst_axis_1e-16_ohm_m2": 57.7}, "ground_state": {"method": "r²SCAN", "program": "dft", "energy_above_hull_meV_per_atom": 42, "magnetic_order": "none"}, "notes_on_the_results": {"notes": ["The plasma frequency is 4.34 eV in the ab plane and 2.29 along c, with a root mean square of 3.78. On their own k-mesh, these sums have 0.27 states per eV and atom at the Fermi level.", "The resistivity times λ is 18.1 × 10⁻¹⁶ Ω m² in the ab plane and 57.7 along c, with a harmonic mean of 23.4."]}, "run_times": {"this_property": ["r²SCAN single point with band energies (10 atoms, 196 k-points, bands at 50 k-points): 17 s on 4 vCPUs (AMD EPYC).", "r²SCAN single point with band energies, 4 runs (10 atoms, 196 k-points): from 9 s (bands at 105 k-points) to 26 s (bands at 320 k-points) on 16 vCPUs (AMD EPYC), summing to 72 s.", "BoltzTraP2, band interpolation and Boltzmann transport, 3 runs (10 atoms, 5 bands): from 9 s (50 irreducible k-points) to 12 s (252 irreducible k-points) on 4 vCPUs (AMD EPYC), summing to 31 s.", "Together these used 22 vCPU-minutes."]}}